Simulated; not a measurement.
{"formula": "MgAu6", "space_group": "P4/mmm", "property": "plasma frequency and Fermi velocity", "method": {"name": "r²SCAN", "program": "The DFT code and BoltzTraP2 26.3.1", "known_error": "In our tests on 28 metals, its plasma frequencies missed the measured ones by 13% in the median and were mostly too high, most of all in the magnets Fe and FeSn, at 1.7 and 2.6 times the measured."}, "notes": ["BoltzTraP2 interpolated the bands from 2448 irreducible k-points. The sums over the Fermi surface are at 300 K, without spin–orbit coupling. The plasma frequency is Drude's, unscreened. All electrons are taken to have one mean free path λ, which isn't calculated. Correlations that make electrons heavier are left out."], "caution": "The crystal's structure or ground state is in some doubt; see the notes after the results.", "structure": {"cell": {"a": 4.02, "c": 8.124}, "sites": [["Mg", "1a", 0, 0, 0], ["Au", "1b", 0, 0, 0.5], ["Au", "1c", 0.5, 0.5, 0], ["Au", "4i", 0, 0.5, 0.2565]], "relaxed_in": "r²SCAN", "starting_structure": "a calculated one from the Alexandria database"}, "values": {"plasma_frequency_eV": 6.34, "rms_fermi_velocity_1e5_m_per_s": 10.4, "resistivity_times_mean_free_path_1e-16_ohm_m2": 13.5, "lowest_plasma_frequency_eV": 6.15, "highest_plasma_frequency_eV": 6.71, "resistivity_times_mean_free_path_along_best_axis_1e-16_ohm_m2": 12.2, "resistivity_times_mean_free_path_along_worst_axis_1e-16_ohm_m2": 14.2}, "ground_state": {"method": "r²SCAN", "program": "dft", "energy_above_hull_meV_per_atom": 65, "magnetic_order": "none"}, "notes_on_the_results": {"notes": ["The plasma frequency is 6.15 eV in the ab plane and 6.71 along c, with a root mean square of 6.34. On their own k-mesh, these sums have 0.27 states per eV and atom at the Fermi level.", "The resistivity times λ is 14.2 × 10⁻¹⁶ Ω m² in the ab plane and 12.2 along c, with a harmonic mean of 13.5.", "The remaining notes are on the crystal's structure and ground state.", "Another structure of this formula, one from our own calculations in space group C2/m, lies 64 meV per atom below the crystal."]}, "run_times": {"this_property": ["r²SCAN single point with band energies, 2 runs (7 atoms, 384 k-points): 16 s (bands at 65 k-points) and 19 s (bands at 160 k-points) on 4 vCPUs (AMD EPYC).", "r²SCAN single point with band energies, 8 runs (7 atoms, 384 k-points): from 8 s (bands at 369 k-points) to 21 s (bands at 1,224 k-points) on 16 vCPUs (AMD EPYC), summing to 1.9 min.", "BoltzTraP2, band interpolation and Boltzmann transport, 5 runs (7 atoms, 4 bands): from 11 s (160 irreducible k-points) to 70 s (2,448 irreducible k-points) on 4 vCPUs (AMD EPYC), summing to 2.2 min.", "Together these used 42 vCPU-minutes."]}}